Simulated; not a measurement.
{"material": "amorphous SiO₂/largely crystalline HfO₂ with an oxide layer of Rb", "family": "dipole layers between amorphous silica and largely crystalline hafnia", "design": {"dopant": "Rb", "codopant": null, "share": 50}, "added_cations_1e14_per_cm2": {"Rb": 7.26}, "method": "Learned potentials made this structure. NEP89 quenched the two films, and PET-MAD relaxed them, and then, with every mass set to 25 u, melted the middle of the stack at 5000 K, held it at 3200 K for 4.5 ps, cooled it to 1400 K in 9 ps and then to 100 K, and relaxed it. r²SCAN at 500 eV (PAW, Γ point, dipole correction) then relaxed it for up to 12 steps, towards 0.12 eV/Å. Atoms tagged 0 stayed where the potentials put them, and those tagged 2 moved as one body. The undoped stacks' and crystalline oxides' values were calculated beforehand in the DFT code, with the same PAW files. A threshold shift is the vacuum step of a blank, which is the same stack with a layer of HfO₂, less this stack's.", "check_against_measurements": "This method missed its check: for six elements, differences between mean shifts were 0.32 V off, where 0.25 was allowed and predicting no change gives 0.44. That supports a large change's direction, and not its size. The other quantities are unchecked. No measured shift was compared for Rb.", "limits": "There is no silicon channel, gate metal or fixed charge, and the layer was put at the interface by hand. The potentials have no explicit long-range electrostatics. PET-MAD's energies favour large dipoles more than r²SCAN's do, so it probably exaggerates differences between layers. The slab's free faces can set its gap. The melt's height is fixed by an assumed volume for each oxide, which the added thickness mostly repeats.", "note": "This is one small glass. Its step scatters from glass to glass by 0.6 to 1.2 V, depending on the layer, so only the mean of many is a prediction. A state's shares are as the DFT code divides it among the atoms, and another division would give other shares.", "zero_of_the_shifts": "The blank only adds HfO₂ to HfO₂, which should shift nothing, yet its vacuum step lies 0.26 ± 0.05 V from that of the stack with no layer, for an unknown cause. So the zero of these shifts is unsure by about that much, and those from the blank were mostly more negative than the measured ones.", "threshold_shift_of_all_cells_V": {"mean": -2.166, "standard_error": 0.126, "cells": 112, "mean_from_the_stack_with_no_layer": -1.906}, "r2SCAN": {"vacuum_step_hafnia_less_silica_eV": 1.571, "slab_gap_eV": 2.999, "highest_filled_state_shares": {"Si": 0.0, "O": 0.95, "Hf": 0.05, "Rb": 0.0}, "lowest_empty_state_shares": {"Si": 0.27, "O": 0.68, "Hf": 0.0, "Rb": 0.05}, "threshold_shift_V": -2.975, "largest_force_left_eV_per_angstrom": 0.406, "dopants": {"Rb": {"effective_coordination_number": 5.08, "oxygen_bond_angstrom": 2.874, "share_of_its_oxygens_on_Si": 0.55, "share_of_its_oxygens_on_Hf": 0.45}}, "Si_O_Si_bridges": 46, "oxygens_on_one_Si": 4, "O_O_bonds": 0}, "structure_from_the_learned_potentials": {"cell_angstrom": [10.5, 10.5, 29.0], "elements": "Si O Si O O Si Si O Si O O O O Si O Si O O O O Si O Si O O Si Si Si O O O O Si O O Si O O O Si O O O Si O Si O O O O O O O Si Si O O O O O O O Si Si Si O Si O O Si O O O Hf O O O Hf Hf O Hf O O O O O O O O O O Hf O O O Hf O O O Hf O O O O O Hf O O O Hf O Hf O Hf Hf O Hf O O O O O Hf Hf O Hf Hf O O O Hf O Hf Hf O O Hf O O O Hf O Hf Hf O Rb O Rb Rb O Rb Rb Rb Rb O Rb", "tags": "000011000110111111111010000111101010110101001101010011001110000000001100122111212212122122211111112122112221221221221211122211112212211221222111111111111111", "positions_angstrom": [[4.75, 7.036, 8.502], [2.42, 5.132, 5.756], [0.911, 1.338, 6.021], [9.968, 1.146, 5.252], [8.243, 0.575, 11.827], [7.235, 5.532, 9.249], [4.015, 5.354, 6.134], [6.361, 6.863, 8.712], [9.177, 10.267, 5.685], [10.156, 7.414, 9.509], [5.556, 0.775, 11.686], [8.077, 5.046, 7.855], [1.838, 3.673, 12.58], [4.171, 0.714, 10.816], [6.167, 4.613, 10.048], [0.538, 8.328, 12.429], [2.76, 4.344, 10.199], [9.924, 4.713, 12.033], [4.512, 0.799, 9.232], [1.952, 8.948, 9.308], [1.678, 4.901, 9.146], [4.184, 5.686, 7.743], [2.925, 8.461, 10.512], [8.884, 2.545, 7.967], [4.571, 6.675, 5.346], [6.017, 2.934, 6.109], [1.333, 4.062, 6.35], [6.986, 1.412, 11.229], [10.014, 7.147, 11.979], [0.689, 8.482, 13.988], [3.624, 9.751, 11.187], [9.097, 10.41, 7.325], [0.18, 3.431, 12.7], [2.568, 8.235, 5.365], [6.485, 5.324, 12.797], [8.727, 3.839, 6.994], [0.074, 9.806, 11.81], [7.034, 1.26, 9.602], [7.56, 3.459, 5.904], [9.872, 5.93, 10.829], [10.188, 4.301, 6.357], [7.014, 2.912, 11.788], [1.618, 2.688, 5.515], [0.97, 7.788, 8.718], [1.936, 6.446, 8.693], [9.831, 0.645, 11.322], [4.386, 8.223, 7.442], [10.216, 3.17, 14.187], [6.209, 0.022, 7.361], [9.782, 0.645, 9.704], [0.701, 8.116, 7.183], [10.209, 9.089, 5.165], [0.195, 4.929, 9.755], [3.022, 3.443, 11.516], [6.171, 10.5, 5.731], [0.667, 1.459, 7.621], [8.294, 5.973, 10.353], [4.515, 3.805, 12.01], [4.124, 7.486, 9.946], [5.818, 1.536, 5.27], [7.659, 10.104, 5.155], [1.819, 3.884, 7.871], [4.148, 8.184, 5.819], [5.887, 1.155, 8.471], [1.2, 8.951, 5.879], [4.926, 4.071, 5.717], [9.696, 1.158, 8.211], [5.078, 9.391, 5.23], [10.465, 2.021, 11.818], [6.061, 4.29, 11.706], [1.77, 10.483, 5.891], [5.759, 2.565, 7.68], [4.223, 2.963, 17.987], [4.441, 2.494, 23.42], [0.441, 9.497, 21.832], [6.829, 4.258, 20.239], [6.947, 0.847, 20.141], [5.55, 9.502, 19.683], [7.107, 7.743, 22.318], [1.494, 2.901, 18.046], [4.443, 5.992, 23.419], [3.298, 0.744, 23.842], [9.35, 5.815, 18.111], [5.74, 7.742, 23.79], [1.64, 6.049, 18.161], [0.443, 5.996, 21.832], [5.691, 9.496, 21.834], [4.281, 4.286, 20.119], [0.488, 4.243, 23.787], [8.217, 2.493, 22.029], [8.219, 5.994, 22.027], [2.907, 4.3, 18.583], [5.706, 8.798, 14.688], [6.825, 5.811, 18.214], [1.705, 7.677, 20.191], [5.454, 5.956, 19.742], [9.638, 4.218, 20.058], [9.773, 0.346, 18.959], [8.547, 4.244, 23.84], [0.267, 5.99, 19.664], [5.688, 2.495, 21.833], [3.299, 7.744, 23.841], [1.5, 0.798, 20.194], [1.709, 9.151, 18.031], [0.438, 2.492, 21.829], [9.692, 2.492, 23.417], [3.296, 4.244, 23.845], [4.75, 8.928, 17.661], [5.738, 4.243, 23.79], [9.695, 9.493, 23.42], [7.229, 9.448, 18.475], [9.692, 5.992, 23.417], [0.491, 0.745, 23.789], [8.154, 4.21, 18.717], [1.856, 4.244, 22.316], [2.969, 9.495, 22.03], [6.419, 9.25, 16.382], [5.691, 5.993, 21.832], [7.453, 0.496, 16.385], [7.795, 7.838, 16.494], [1.609, 4.275, 20.192], [8.549, 0.746, 23.844], [4.443, 9.494, 23.419], [7.106, 0.744, 22.319], [6.888, 7.578, 20.156], [0.589, 9.52, 19.658], [8.078, 7.462, 18.443], [9.272, 2.596, 18.116], [2.966, 2.495, 22.031], [2.97, 5.993, 22.03], [5.337, 2.496, 19.635], [5.739, 0.745, 23.791], [1.855, 0.743, 22.315], [2.992, 7.668, 18.517], [4.13, 5.975, 18.087], [8.218, 9.494, 22.036], [1.858, 7.744, 22.316], [6.797, 2.664, 18.202], [8.549, 7.741, 23.844], [0.49, 7.745, 23.788], [7.105, 4.244, 22.316], [9.741, 7.888, 19.53], [7.954, 0.961, 18.316], [0.342, 2.473, 19.55], [4.485, 0.646, 19.539], [7.147, 7.979, 12.402], [2.009, 7.878, 11.713], [8.436, 7.621, 7.106], [3.071, 0.805, 17.22], [4.353, 7.797, 19.987], [7.578, 2.798, 14.592], [3.284, 9.32, 14.007], [10.451, 6.002, 15.31], [5.625, 5.916, 15.49], [3.086, 1.824, 11.207], [10.33, 0.494, 15.381]]}, "structure_after_r2SCAN": {"cell_angstrom": [10.5, 10.5, 29.0], "elements": "Si O Si O O Si Si O Si O O O O Si O Si O O O O Si O Si O O Si Si Si O O O O Si O O Si O O O Si O O O Si O Si O O O O O O O Si Si O O O O O O O Si Si Si O Si O O Si O O O Hf O O O Hf Hf O Hf O O O O O O O O O O Hf O O O Hf O O O Hf O O O O O Hf O O O Hf O Hf O Hf Hf O Hf O O O O O Hf Hf O Hf Hf O O O Hf O Hf Hf O O Hf O O O Hf O Hf Hf O Rb O Rb Rb O Rb Rb Rb Rb O Rb", "tags": "000011000110111111111010000111101010110101001101010011001110000000001100122111212212122122211111112122112221221221221211122211112212211221222111111111111111", "positions_angstrom": [[4.75, 7.036, 8.502], [2.42, 5.132, 5.756], [0.911, 1.338, 6.021], [9.968, 1.146, 5.252], [8.252, 0.552, 11.793], [7.23, 5.513, 9.239], [4.015, 5.354, 6.134], [6.361, 6.863, 8.712], [9.177, 10.267, 5.685], [10.094, 7.606, 9.424], [5.57, 0.76, 11.653], [8.077, 5.046, 7.855], [1.837, 3.639, 12.496], [4.186, 0.682, 10.808], [6.135, 4.587, 9.982], [0.574, 8.117, 12.344], [2.821, 4.351, 10.164], [9.788, 4.287, 12.06], [4.521, 0.748, 9.217], [2.029, 8.933, 9.238], [1.695, 4.89, 9.157], [4.184, 5.686, 7.743], [2.945, 8.452, 10.479], [8.884, 2.545, 7.967], [4.571, 6.675, 5.346], [6.017, 2.934, 6.109], [1.333, 4.062, 6.35], [6.995, 1.411, 11.228], [10.133, 6.818, 11.978], [0.797, 8.303, 13.879], [3.583, 9.748, 11.206], [9.097, 10.41, 7.325], [0.263, 3.167, 12.778], [2.568, 8.235, 5.365], [6.522, 5.429, 12.623], [8.727, 3.839, 6.994], [-0.069, 9.534, 11.717], [7.042, 1.268, 9.591], [7.56, 3.459, 5.904], [9.806, 5.552, 11.005], [10.188, 4.301, 6.357], [7.004, 2.925, 11.754], [1.618, 2.688, 5.515], [0.97, 7.788, 8.718], [1.903, 6.422, 8.691], [9.838, 0.477, 11.328], [4.386, 8.223, 7.442], [10.439, 3.036, 14.3], [6.209, 0.022, 7.361], [9.816, 0.688, 9.717], [0.701, 8.116, 7.183], [10.209, 9.089, 5.165], [0.238, 4.878, 9.843], [3.06, 3.435, 11.472], [6.171, 10.5, 5.731], [0.667, 1.459, 7.621], [8.336, 5.826, 10.349], [4.525, 3.831, 12.006], [4.155, 7.478, 9.945], [5.818, 1.536, 5.27], [7.659, 10.104, 5.155], [1.819, 3.884, 7.871], [4.148, 8.184, 5.819], [5.887, 1.155, 8.471], [1.2, 8.951, 5.879], [4.926, 4.071, 5.717], [9.696, 1.158, 8.211], [5.078, 9.391, 5.23], [10.617, 1.707, 11.99], [6.061, 4.302, 11.648], [1.77, 10.483, 5.891], [5.759, 2.565, 7.68], [4.636, 3.745, 17.454], [4.833, 3.265, 22.935], [0.833, 10.269, 21.347], [7.23, 4.991, 19.753], [7.331, 1.585, 19.626], [5.836, 10.283, 19.246], [7.499, 8.515, 21.832], [1.844, 3.854, 17.512], [4.836, 6.764, 22.934], [3.69, 1.516, 23.357], [9.744, 6.525, 17.605], [6.132, 8.514, 23.304], [2.049, 6.816, 17.664], [0.835, 6.767, 21.346], [6.084, 10.268, 21.348], [4.71, 5.039, 19.62], [0.88, 5.015, 23.301], [8.609, 3.265, 21.543], [8.612, 6.766, 21.541], [3.36, 5.106, 18.093], [5.862, 9.277, 14.282], [7.248, 6.557, 17.769], [2.072, 8.473, 19.69], [5.864, 6.743, 19.279], [10.052, 5.047, 19.627], [9.969, 0.456, 17.9], [8.94, 5.016, 23.354], [0.665, 6.772, 19.182], [6.081, 3.266, 21.348], [3.692, 8.516, 23.356], [1.65, 1.555, 19.59], [2.025, 9.839, 17.466], [0.83, 3.264, 21.344], [10.085, 3.264, 22.931], [3.689, 5.016, 23.359], [4.933, 9.687, 17.159], [6.131, 5.014, 23.304], [10.088, 10.264, 22.935], [7.391, 10.131, 17.973], [10.084, 6.764, 22.932], [0.883, 1.516, 23.304], [8.583, 4.913, 18.287], [2.248, 5.016, 21.831], [3.362, 10.266, 21.544], [6.614, 9.919, 15.915], [6.084, 6.765, 21.347], [7.589, 1.159, 15.894], [8.109, 8.611, 16.016], [2.062, 5.072, 19.723], [8.942, 1.517, 23.359], [4.835, 10.266, 22.933], [7.498, 1.516, 21.833], [7.279, 8.331, 19.681], [0.875, 10.218, 19.073], [8.461, 8.218, 17.966], [9.688, 3.127, 18.001], [3.359, 3.266, 21.546], [3.362, 6.764, 21.544], [5.77, 3.272, 19.1], [6.132, 1.517, 23.306], [2.248, 1.515, 21.829], [3.363, 8.443, 18.033], [4.555, 6.766, 17.602], [8.61, 10.266, 21.551], [2.25, 8.515, 21.83], [7.247, 3.424, 17.638], [8.941, 8.513, 23.358], [0.882, 8.517, 23.303], [7.497, 5.015, 21.83], [10.082, 8.532, 19.158], [8.292, 1.57, 17.794], [0.834, 3.392, 19.151], [4.829, 1.459, 19.065], [7.295, 8.142, 12.241], [2.013, 7.75, 11.581], [8.482, 7.668, 7.212], [3.247, 1.658, 16.7], [4.722, 8.551, 19.529], [7.763, 3.448, 14.506], [3.26, 9.43, 14.235], [11.2, 5.752, 15.326], [5.98, 6.466, 15.26], [3.13, 1.835, 11.145], [10.283, 0.159, 15.181]]}, "run_times": ["melt and quench of 2 cells with the learned potential PET-MAD, 64 runs (156 atoms): 2,021 to 5,232 s each on 4 vCPUs (AMD EPYC, Intel Xeon).", "r²SCAN relaxation, 121 runs (156 atoms): 140 to 1,164 s each on 16 vCPUs (AMD EPYC, Intel Xeon).", "HSE06 single point, 4 runs (156 atoms): 389 to 1,005 s each on 16 vCPUs (AMD EPYC, Intel Xeon)."]}